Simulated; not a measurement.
{"formula": "HfZr3O8", "space_group": "P1", "property": "point defect", "of": {"defect": "Nb on Hf's site"}, "method": {"name": "HSE06 supercell at one k-point, with the atoms relaxed from where r²SCAN left them after a search in PBEsol, and corrected for its size, with r²SCAN's changes of energy in a larger supercell of 192 atoms", "program": "VASP 6.6.1, with our DFT code for the band gap and the permittivities, and pydefect 0.10.1 for the correction", "known_error": "Twenty donors' levels were 0.13 eV from measured ones on average, but the eight deeper than 0.1 eV were 0.3 off and the worst 1.2; those tests had no larger supercell and no relaxation in the hybrid."}, "notes": ["Charges from +1 to −1 were calculated, in a supercell of 96 atoms whose images lie 10.6 Å apart. There, at one mean-value k-point, away from Γ, VASP relaxed 19 defect structures with PBEsol, and then, with r²SCAN, the best at each charge that the defect held. A relaxation stops, often at its first step in the second functional, once it is predicted to gain under 4 meV more in the first or 8 meV in the second, and that gain is counted. One that runs out of steps may have up to 50 meV left. The size correction (after Kumagai and Oba) uses a static permittivity of 21 to 27 by axis.", "Where Nb has a partly filled d or f shell, its levels are less sure, since its starting structures and spins are r²SCAN's, and a hybrid too can misplace such a shell.", "Each charge's spin was chosen in PBEsol, at a k-point that splits degenerate levels, so a higher one may be the true one. Only the nearest neighbours are listed, so longer bonds may be left out.", "The remaining notes are on the crystal's structure and ground state.", "The gap in r²SCAN is typically 20 to 30% too narrow, by our tests."], "caution": "Some of these results are doubtful; see the notes after them.", "values": {"host_band_gap_eV": 5.56, "stable_charges": [1, 0, -1], "transition_levels": [{"charges": "+1/0", "above_valence_band_eV": 3.69, "below_conduction_band_eV": 1.87}, {"charges": "0/-1", "above_valence_band_eV": 4.24, "below_conduction_band_eV": 1.32}], "capture_of_a_carrier": {"charge_before": 0, "captures": "hole", "zero_phonon_line_eV": 3.69, "relaxation_energy_eV": 0.94, "mean_phonon_energy_meV": 75, "huang_rhys_factor": 12.4, "classical_barrier_to_nonradiative_capture_eV": 2.03, "emission_peak_if_radiative_eV": 2.75, "emission_width_at_300_K_eV": 0.66}}, "structure": {"cell": {"a": 5.062, "b": 5.088, "c": 5.276, "alpha": 89.92, "beta": 89.98, "gamma": 89.85}, "sites": [["Hf", "1a", 0, 0, 0], ["Zr", "1a", 0.0015, 0.4996, 0.5627], ["Zr", "1a", 0.534, 0.9992, 0.501], ["Zr", "1a", 0.5339, 0.4999, 0.0624], ["O", "1a", 0.1996, 0.8585, 0.6688], ["O", "1a", 0.2, 0.3551, 0.8999], ["O", "1a", 0.3337, 0.8597, 0.1672], ["O", "1a", 0.3392, 0.361, 0.4006], ["O", "1a", 0.732, 0.7508, 0.8025], ["O", "1a", 0.7329, 0.2495, 0.7626], ["O", "1a", 0.8059, 0.7519, 0.3005], ["O", "1a", 0.807, 0.2502, 0.261]], "relaxed_in": "r²SCAN", "starting_structure": "an ordered model of a disordered alloy, made by putting other elements into a structure from the Materials Project or the Crystallography Open Database and relaxing it with the learned potential PET-OMat"}, "ground_state": {"method": "r²SCAN", "program": "our DFT code", "energy_above_hull_meV_per_atom": 18, "magnetic_order": "none"}, "notes_on_the_results": {"notes": ["VASP then relaxed the perfect cell and three of the defect's structures in HSE06, on the same lattice. The perfect cell's atoms moved by up to 0.02 Å, which gained 0.04 eV, and the defect's structures were given the same moves beforehand. The valence-band top is the perfect cell's highest level, moved by r²SCAN's step from its k-point to the true top. The gap of 5.56 eV is HSE06's by our DFT code on r²SCAN's structure, plus the 0.02 eV by which relaxing widened it at the cell's k-point. These values leave out spin–orbit coupling, which hardly changes the ground state's gap.", "With r²SCAN, VASP also relaxed the states that are stable or nearly so in a larger supercell, of 192 atoms whose images lie 14.3 Å apart, and corrected them likewise. That changed their energies by +0.01 eV at +1, 0.00 eV at 0 and +0.01 eV at −1. HSE06 wasn't run in that cell, and its energies at those charges are given the same changes.", "As the Fermi level rises through the gap, the defect's charge goes from +1 to 0, then −1. (+1/0) lies 3.69 eV above the valence-band top and 1.87 eV below the conduction-band bottom. (0/−1) lies 4.24 eV above the valence-band top and 1.32 eV below the conduction-band bottom.", "Counting from the valence-band top, the study from r²SCAN's energies, in HSE06's gap of 5.54 eV on r²SCAN's structure, has (+1/0) at 3.81 eV; (0/−1) at 4.22 eV.", "At a charge of +1, it has 7 O at 1.91 to 2.23 Å, where Hf had 7 O at 2.04 to 2.27 Å. At a charge of 0, with one unpaired electron and 92% of the atoms' spin on one Nb, it has 7 O at 2.05 to 2.28 Å, where Hf had 7 O at 2.04 to 2.27 Å. At a charge of −1, with two unpaired electrons and 91% of the atoms' spin on one Nb, it has 7 O at 2.14 to 2.34 Å, where Hf had 7 O at 2.04 to 2.27 Å.", "The defect's own relaxation in HSE06 gained 0.01 eV at +1, 0.01 eV at 0 and 0.01 eV at −1.", "At a charge of 0 the defect can capture a hole from the valence-band top, which frees 3.69 eV. The atoms then move, by 1.5 amu^½ Å in mass-weighted distance, and give 0.94 eV to phonons, so the emission peaks at 2.75 eV. Of that relaxation, 0.33 eV is the correction for the cell's size, mostly for the ions' polarisation beyond it. The motion and its forces are only those within the cell. By the forces that set off that motion, the phonons' mean energy is 75 meV, and so the Huang–Rhys factor is 12. That makes the band 0.63 eV wide at half its height in the cold, and 0.66 eV at 300 K. The two states' parabolas cross 2.0 eV up, which is the classical barrier to capture without light. Any error in HSE06's gap passes into these energies. Stiff modes rule the phonons' mean energy, so the Huang–Rhys factor is a lower bound. In our one test, HSE06 put the emission of C in GaN 0.6 eV too low.", "HSE06 often makes so wide a gap too narrow, by a few tenths of an eV or, in the widest, by over 2 eV, so levels may lie further from one edge or both than is given, and one just inside the true gap may be missed."]}, "run_times": {"this_property": ["Our DFT code, r²SCAN single point (12 atoms, 72 k-points): 7 s on 4 vCPUs (AMD EPYC 9R45).", "Our DFT code, HSE06 single point with band energies (12 atoms, 36 k-points, bands at 8 k-points): 76 s on 16 vCPUs (AMD EPYC).", "Our DFT code, r²SCAN single point with band energies (12 atoms, 128 k-points, bands at 4 k-points): 14 s on 4 vCPUs (Intel Xeon 6975P-C).", "Our DFT code, r²SCAN DFPT Γ-point phonons, permittivity and Born charges with their ground state (12 atoms, 72 k-points, further k-points of its own for the field's response): 3.4 min on 4 vCPUs (Intel Xeon Platinum 8259CL).", "pydefect, finite-size charge corrections, 25 runs: 2 to 3 s each on 4 vCPUs, summing to 60 s.", "Its runs, timed or not, include those on the perfect crystal, and the semilocal search for the defect's structures."]}}